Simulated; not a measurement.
{"step": "Al(N(CH3)2)2* + ZrF4* → Al(N(CH3)2)2F* + ZrF3*", "face": "D0₂₃-ZrAl₃(110)", "about": "Part of a network of reactions for the thermal atomic layer deposition of ZrAl3 on itself. The slab was cut from the crystal at rev-vdW-DF2's lattice (a = 4.007, c = 17.296 Å), and is 8.6 Å thick, with its lowest 57% of atoms held and Al outermost. In rev-vdW-DF2 it had the lowest surface energy of 26 endings of 5 low-index faces that aren't polar, each in its smallest cell, at chemical potentials midway between those of the film's equilibria with its two neighbouring solids. In rev-vdW-DF2's tests of this slab with Cl, CO and an adatom, a finer k-mesh than the energies' moved an energy of adsorption by up to 0.03 eV (1.9%), a wider cell (where the site was the same) by 0.01 eV (0.7%), and more held layers by 0.05 eV (3.6%), where the percentages are of those energies' mean size. The film is taken to be this form of the crystal, though it may grow in another, or be amorphous.", "method": "Plane-wave PAW DFT in our DFT code. rev-vdW-DF2 made the structures and vibrations, from starts that learned potentials proposed, and r²SCAN+rVV10, optB88-vdW and RPBE are single points on those structures. optB88-vdW is close kin to rev-vdW-DF2, so their agreement shows little, and RPBE has no dispersion, so it binds large fragments too weakly. A star marks what is adsorbed. Each fragment is alone in its cell on a clean face, where a film that grows is crowded and rough. Energies are electronic, with no zero-point energy unless they say so. The slab is Al110Zr30, with its lowest 80 atoms held, in a cell of 2.45 nm² by 25 Å, with a dipole correction. Its k-mesh is 2×2 shifted for structures and 2×2 shifted for energies, which are extrapolated from a Gaussian smearing of 0.2 eV. Each energy had a search for lower electronic states. rev-vdW-DF2's also tested for a magnet, and the other methods have spin only where it found one. Wavenumbers are with the slab held still, so by the reduced mass the stretch of a bond to one of its atoms is too low, by up to about half where that atom is much the lighter. Reactants and products are each at their lowest found, and apart, from runs that aren't among those timed here. For a metal complex that any cycle doses, a whole silane, H2, O2, O3 and N2O, that is only among the forms in which it lands from the gas. Atoms count as bonded within 1.22 times the sum of their covalent radii plus 0.1 Å, and hollows of different stacking aren't told apart.", "search": "The learned potential PET-MAD began 18 scans and 40 guesses with the bonds half made, and refined the lowest, which it also tried at 24 other places. Another learned potential climbed from 32 copies of the lowest tops. DFT tried 2 of the lowest paths, and a lower one may exist. Moves between sites and conformers are taken to be faster than the step. One calculator jumped between all these structures, which is the likely cause of any warning on its trajectory's energy.", "known_errors": ["Against 15 barriers of small molecules on Ru, Rh, Ir and NiAl, derived from measurements (three are those of functionals that match molecular beams, one of them RPBE), the mean absolute error was 0.41 eV (46% of the mean size) in rev-vdW-DF2, 0.50 (55%) in r²SCAN+rVV10, 0.35 (39%) in optB88-vdW and 0.16 (18%) in RPBE. On average rev-vdW-DF2 put the 7 from the gas 0.56 eV (77%) too low, the 5 splittings on the surface 0.29 eV (31%) too low and the 3 recombinations 0.28 eV (22%) too high. In rev-vdW-DF2, 29 differences between them of over 0.2 eV (0.87 on average) were 58% off, and 86% had the right sign. So rev-vdW-DF2 missed our pass mark (0.2 eV and 25%, with differences under 50% off and 85% right in sign). RPBE met it. Trends between faces are barely tested. No measured case had a halogen, a precursor or a large ligand, or was on Mo or a silicide.", "In all 26 whole reactions that were checked against tabulated enthalpies (of metal halides, carbonyls and RuO₄), all four methods put the way from the gaseous precursor to the film too far uphill, by a mean 1.6 to 1.9 eV a molecule (47% to 57% of the mean size). Their spread doesn't show this error, and how it's shared among the steps is unknown.", "A random 162 steps were searched again on PET-MAD alone, about three times as hard and from another seed. In rev-vdW-DF2 its top was over 0.1 eV lower (about 14% of a typical barrier) in 24, and that much higher in 11. Only 10 of the lower ones were converged saddles that lead to the products, and those were at most 0.5 eV lower.", "As a test of the program alone, VASP made r²SCAN+rVV10 single points on the same structures for 1099 steps of smaller fragments without spin. Its barriers differed from our DFT code's by a mean 0.004 eV (0.6% of their mean size), and by at most 0.03."], "outcome": "The top is a saddle that was converged on DFT's forces, with a negative curvature along its mode. DFT relaxations from its two sides gave the structures before and after it. Those could stop at 0.05 eV/Å, so either may be a shelf and no true minimum.", "top_above_the_reactants_eV": {"rev-vdW-DF2": 0.85, "r²SCAN+rVV10": 0.84, "optB88-vdW": 0.83, "RPBE": 0.84, "range": "0.02 eV, 2% of their mean size (0.02 eV without RPBE)"}, "reaction_energy_eV": {"rev-vdW-DF2": 0.4, "r²SCAN+rVV10": 0.37, "optB88-vdW": 0.37, "RPBE": 0.29, "range": "0.11 eV, 31% of their mean size (0.03 eV without RPBE)", "signs": "agree"}, "rates": {"about": "By transition-state theory, at kT/h over the highest in free energy of the top and the two sides, with no tunnelling, diffusion or count of equivalent paths. Where two fragments meet, a constant is per site, and is to be multiplied by both coverages. The adsorbate's atoms vibrate harmonically on a rigid slab, with imaginary modes and those under 50 cm⁻¹ raised to that, which understates the entropy of what is loosely bound.", "°C": [200, 300, 400], "forward": {"rev-vdW-DF2_zero_point_change_to_the_top_eV": -0.01, "rev-vdW-DF2_prefactor_over_the_top_at_300_°C_per_s": "1.2e+13", "log10_rate_constant_per_s": {"rev-vdW-DF2": [4.1, 5.7, 6.8], "r²SCAN+rVV10": [4.2, 5.7, 6.9], "optB88-vdW": [4.3, 5.8, 6.9], "RPBE": [4.2, 5.8, 6.9], "range": [0.2, 0.1, 0.1], "range_without_RPBE": [0.2, 0.1, 0.1]}}, "backward": {"rev-vdW-DF2_zero_point_change_to_the_top_eV": -0.03, "rev-vdW-DF2_prefactor_over_the_top_at_300_°C_per_s": "7.2e+12", "log10_rate_constant_per_s": {"rev-vdW-DF2": [8.3, 9.2, 9.7], "r²SCAN+rVV10": [8.1, 9.0, 9.6], "optB88-vdW": [8.2, 9.1, 9.7], "RPBE": [7.3, 8.3, 9.0], "range": [1.0, 0.9, 0.7], "range_without_RPBE": [0.2, 0.2, 0.1]}}}, "in_rev-vdW-DF2": {"apart": {"Al(N(CH3)2)2*": "Al to 4 Al and 1 Zr; N to 1 Al (×2)", "ZrF4*": "Zr to 4 Al and 1 Zr; F to 1 Al (×4)", "Al(N(CH3)2)2F*": "Al to 3 Al and 1 Zr; N to 1 Al (×2); F to 1 Al", "ZrF3*": "Zr to 5 Al; F to 1 Al (×2)"}, "along_the_path": {"before": {"eV_against_the_top_on_the_structures_mesh": -0.17, "parting_Zr20–F24_Å": 2.2, "forming_Al1–F24_Å": 3.2, "bonded": "Al to 4 Al and 1 Zr; N to 1 Al (×2); Zr to 5 Al; F to 1 Al (×3)"}, "top": {"eV_against_the_top_on_the_structures_mesh": 0.0, "parting_Zr20–F24_Å": 2.49, "forming_Al1–F24_Å": 2.29, "bonded": "Al to 3 Al and 1 Zr; N to 1 Al (×2); Zr to 5 Al; F to 1 Al (×3)"}, "after": {"eV_against_the_top_on_the_structures_mesh": -0.19, "parting_Zr20–F24_Å": 3.3, "forming_Al1–F24_Å": 1.82, "bonded": "Al to 3 Al and 1 Zr; N to 1 Al (×2); Zr to 5 Al; F to 1 Al (×3)"}}, "at_the_top": {"bonds_to_the_slab_Å": {"Al1–Al(s)": [2.71, 2.77, 2.88], "Al1–Zr(s)": [2.75], "N6–Al(s)": [2.14], "N15–Al(s)": [2.12], "Zr20–Al(s)": [2.85, 2.88, 3.05, 3.14, 3.2], "F22–Al(s)": [1.91], "F23–Al(s)": [1.91], "F24–Al(s)": [1.91]}, "own_bonds_Å": {"Al1–N6": 1.94, "C2–N6": 1.48, "N6–C7": 1.48, "Al1–N15": 1.95, "C11–N15": 1.48, "N15–C16": 1.48, "Zr20–F21": 1.93, "Zr20–F22": 2.11, "Zr20–F23": 2.12, "Al1–F24": 2.29, "Zr20–F24": 2.49}, "bader_charge_e": -1.89, "bader_charges_e": {"Al1": 1.26, "C2": 0.29, "N6": -1.49, "C7": 0.29, "C11": 0.28, "N15": -1.49, "C16": 0.29, "Zr20": 1.93, "F21": -0.69, "F22": -0.86, "F23": -0.87, "F24": -0.92}, "work_function_eV": {"clean": 4.21, "with_it": 3.84}, "d_band_centre_of_the_bonded_atoms_when_clean_eV": 1.24, "largest_move_of_a_slab_atom_Å": 0.28, "wavenumbers_cm-1": "159i 74 80 82 91 99 111 120 124 134 144 152 157 168 174 183 194 209 236 246 249 258 268 272 284 288 342 350 366 382 399 400 425 502 548 594 877 886 1014 1017 1075 1076 1086 1089 1134 1136 1201 1204 1384 1385 1410 1413 1415 1419 1433 1436 1440 1447 1453 1456 2885 2892 2896 2906 2943 2953 2956 2958 2962 2964 3004 3089", "structure_Å": "Al1 0.00 0.00 1.21; C2 2.57 -0.21 2.59; H3 2.69 -1.11 1.98; H4 3.56 0.25 2.74; H5 2.17 -0.51 3.58; N6 1.65 0.74 1.92; C7 1.50 1.95 2.77; H8 2.48 2.45 2.89; H9 0.81 2.67 2.30; H10 1.12 1.69 3.77; C11 -2.26 1.17 2.50; H12 -1.81 1.48 3.46; H13 -2.05 1.94 1.75; H14 -3.36 1.12 2.64; N15 -1.74 -0.15 2.08; C16 -2.06 -1.13 3.15; H17 -1.80 -2.15 2.85; H18 -1.53 -0.88 4.08; H19 -3.15 -1.10 3.35; Zr20 -0.05 -4.68 1.45; F21 -1.36 -4.44 2.85; F22 1.99 -4.28 1.79; F23 0.31 -6.76 1.66; F24 0.24 -2.21 1.74; Zr(s) -0.15 0.14 -1.53; Al(s) -2.45 -0.76 0.18; Al(s) 0.02 -2.33 -0.16; Al(s) 2.25 1.25 -0.06; Al(s) 0.15 -4.90 -1.41; Al(s) 2.51 -3.87 0.01; Al(s) -2.28 -6.01 -0.32; Al(s) 0.19 -7.45 -0.12"}}, "notes": ["Whatever has over nine atoms other than H is in a wider cell than the rest. Each energy is taken against its own cell's clean slab."], "run_times": ["a search for a fragment's poses with the learned potential PET-MAD (159 atoms): 2,023 s on 16 vCPUs (Intel Xeon).", "a search for a step's saddles with the learned potential PET-MAD (164 atoms): 2,296 s on 16 vCPUs (Intel Xeon).", "rev-vdW-DF2 search for a saddle and its ends in our DFT code, with the learned potential PET-MAD choosing the steps (164 atoms): 1,212 s on 16 vCPUs (AMD EPYC).", "rev-vdW-DF2 relaxation of a slab in our DFT code (140 atoms): 65 s on 16 vCPUs (AMD EPYC).", "rev-vdW-DF2 single point on a slab in our DFT code, with a search for lower electronic states, 3 runs (140 to 164 atoms): 113 to 426 s each on 16 vCPUs (AMD EPYC, Intel Xeon).", "r²SCAN+rVV10 single point on a slab in our DFT code, with a search for lower electronic states, 2 runs (140 to 164 atoms): 155 to 402 s each on 16 vCPUs (AMD EPYC, Intel Xeon).", "optB88-vdW single point on a slab in our DFT code, with a search for lower electronic states, 2 runs (140 to 164 atoms): 55 to 104 s each on 16 vCPUs (AMD EPYC).", "RPBE single point on a slab in our DFT code, with a search for lower electronic states, 2 runs (140 to 164 atoms): 44 to 46 s each on 16 vCPUs (AMD EPYC).", "searches for saddles and their ends with a learned potential, and not DFT (164 atoms): 25 s on one shared H100.", "rev-vdW-DF2 force constants of an adsorbate by finite differences in our DFT code, 4 runs (164 atoms): 1,169 to 2,182 s each on 16 vCPUs (AMD EPYC, Intel Xeon)."]}